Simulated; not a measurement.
{"formula": "Ca2Zn4GaGe3", "space_group": "P-4m2", "property": "orbital make-up of the electronic states", "method": {"name": "r²SCAN, with Löwdin's projections of the states", "program": "our DFT code", "known_error": "In our tests on 61 crystals, our DFT code and VASP agreed within 0.05 eV on a centre and 1 point on a share nine times in ten, but another choice of orbitals often changes a share by 10 to 60% of itself, and typically moves a centre by 0.1 eV, or by 0.3 for an early metal's d and 0.7 for a metal's p."}, "notes": ["Our DFT code projects the states on free atoms' orbitals, made orthogonal by Löwdin's method, and our own script averages over energy, so counts and shares are approximate.", "A shell's centre is the mean energy of the middle 80% of its filled states, over all its element's atoms, and its marks are the means around their 10% and 90% points. Its count includes its share of the bonds, so a formally empty shell has one too.", "In our tests against measurement (in arXiv:1505.05245 and arXiv:2007.11150), r²SCAN put the d states of Zn and Cd 1.6 to 3.2 eV too high.", "Energies are from the Fermi level, and states are counted down to −17 eV. A shell may have gaps between its marks, so its centre is a mean and needn't be a level. Weight in a distant band can pull a mark far out, and the centre too.", "Densities of states are of both spins, and are converged to about 5%, except beside narrow peaks and in dips. Those at the Fermi level are averaged over about 0.1 eV, so beside a steep edge they take in its tail.", "The rest of the states lies in shells that aren't named, such as most elements' outer s, or in no orbital, as between the atoms. Most metals' empty p shells aren't projected on, so their neighbours' counts and shares take in part of that weight.", "The empty d shell of Ca is projected on for the shares, and not for the counts.", "The d shell of Ca is wide enough to take in part of the neighbours' states, so its weight at the Fermi level can be too high."], "structure": {"cell": {"a": 4.19, "c": 10.763}, "sites": [["Ca", "2g", 0, 0.5, 0.2473], ["Zn", "1a", 0, 0, 0], ["Zn", "1b", 0.5, 0.5, 0], ["Zn", "2g", 0, 0.5, 0.6375], ["Ga", "1c", 0.5, 0.5, 0.5], ["Ge", "1d", 0, 0, 0.5], ["Ge", "2g", 0, 0.5, 0.8627]], "relaxed_in": "r²SCAN", "starting_structure": "a calculated one from the Alexandria database"}, "values": {"filled_shells": {"Zn 3d": {"electrons_per_atom": 10.0, "centre_eV": -7.91, "lower_mark_eV": -8.2, "upper_mark_eV": -7.5}, "Ga 4s": {"electrons_per_atom": 1.5, "centre_eV": -6.24, "lower_mark_eV": -10.1, "upper_mark_eV": -1.7}, "Ga 4p": {"electrons_per_atom": 2.8, "centre_eV": -3.4, "lower_mark_eV": -9.2, "upper_mark_eV": -0.7}, "Ge 4s": {"electrons_per_atom": 1.7, "centre_eV": -8.92, "lower_mark_eV": -10.9, "upper_mark_eV": -3.8}, "Ge 4p": {"electrons_per_atom": 4.0, "centre_eV": -3.11, "lower_mark_eV": -6.8, "upper_mark_eV": -0.9}}, "states_at_the_fermi_level_per_eV_per_atom": 0.18, "mean_states_per_eV_per_atom_in_ranges_from_the_fermi_level": {"−1.5 to 0 eV": 0.28, "−0.3 to 0 eV": 0.2, "0 to 0.3 eV": 0.22, "0 to 1.5 eV": 0.24}, "shares_at_the_fermi_level_percent": {"Ge 4p": 44, "Ca 3d": 18, "Ga 4p": 14, "Ga 4s": 5, "Ge 4s": 4, "Zn 3d": 2, "the rest": 13}, "states_at_the_fermi_level_per_eV_per_atom_of_its_element": {"Ca 3d": 0.16, "Zn 3d": 0.011, "Ga 4s": 0.087, "Ga 4p": 0.26, "Ge 4s": 0.023, "Ge 4p": 0.26}}, "ground_state": {"method": "r²SCAN", "program": "our DFT code", "energy_above_hull_meV_per_atom": 2, "magnetic_order": "none"}, "notes_on_the_results": {"notes": ["Within 1.5 eV of the Fermi level the density of states, per eV and atom and averaged over about 0.1 eV, is highest (0.46) at the upper end of that range. Within 1.5 eV of the Fermi level it is lowest (0.021) at +0.65 eV."]}, "run_times": {"this_property": ["Our DFT code, r²SCAN single point with density of states, 2 runs (10 atoms, 324 k-points, 1,536-point k-mesh for the density of states): 30 to 31 s each on 16 vCPUs (AMD EPYC).", "Of these, the runs added for the analysis of the shells (methods run: r²SCAN) used 8.0 vCPU-minutes.", "Of these, the runs added for the analysis of the Fermi level (methods run: r²SCAN) used 8.3 vCPU-minutes.", "A calculation may also rest on runs that weren't added for it."]}}